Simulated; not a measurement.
{"subject": "A step of wet etching: the Si–O bond of Si(CH₃)₃–OSiH₃, attacked in water by two HF, with 3 further water molecules", "context": "The cluster is a free molecule that stands for one site of a low-k organosilicate, with no lattice to hold it. The etchant is met in concentrated HF. Clusters and etchants are crossed systematically, so this needn't be a workable etch, and one step's rate isn't a film's etch rate.", "cluster_smiles": "C[Si:1](C)(C)[O:2][SiH3]", "etchant_smiles": "[FH:3].F", "numbered_atoms": "1 is the centre, 2 leaves it, and 3 or an atom like it attacks. Protons on N, O, S and halogens are free to move, so the names are of the starting forms.", "total_charge": 0, "method": {"search": "A learned potential (OrbMol-v2), with a correction for the solvent that we fitted to DFT, searched at random for the complexes, intermediates and saddles, with protons passing directly or by way of the other molecules. It kept only paths on which the named etchant breaks the named bond, though a water may bind the centre too, and which leave the cluster's other bonds whole. So an attack by another of the molecules, on another bond or on a capping group may be faster. Most of that search ran on a quicker network that we taught to copy the potential, which then refined the lowest. All structures are closed shells, so no path by way of radicals, or of the solid's own electrons and holes, was searched.", "structures_and_vibrations": "B3LYP-D4 in PySCF, in a C-PCM continuum of water with SMD's radii (but at least 2 Å for metals), then converged the lowest candidates, followed each saddle downhill to both its ends by relaxations in short steps, and gave the vibrations, by differences of its forces. Its basis is def2-SVP on H to F, and def2-TZVP on heavier atoms without the main groups' f functions, with diffuse functions on N, chalcogens and halogens. Every structure, vibration and energy here is from DFT or beyond. ", "energies": "Final energies are single points by PySCF, in the def2-TZVPD basis with density fitting, in SMD's continuum of water at 25 °C, with SMD18's radii for Br and I and at least 2 Å for each metal. Elements past Kr have def2's scalar-relativistic core potentials, and there is no other relativity, no spin–orbit coupling and no counterpoise correction. The second continuum is C-PCM, with 1.2 times the van der Waals radii (1.32 Å for H, and at least 2.4 Å for metals) and no surface tensions. The values in a vacuum are on the same structures. There most ions with two or more negative charges don't bind their last electrons, which only the basis holds in. CCSD(T) is a composite estimate of its basis limit in a vacuum, with ωB97M-V's solvation energy added: Hartree–Fock in quadruple zeta, MP2's correlation extrapolated from triple and quadruple zeta (both by PySCF), and Psi4's DLPNO-CCSD(T) less its local MP2 in triple zeta, with its normal cut-offs, but for a tight one on pairs and looser ones on triples. The bases are jun-cc-pV(n+d)Z for H, B to F and Al to Cl, cc-pwCVnZ for the d block, and aug-cc-pwCVnZ less its highest diffuse shell for the heavier p block, with core potentials from Cu on. The d block's outer cores and the heavier p block's d shells are correlated, and other cores are frozen. On 14 small reactions of ours, the local approximation was 0.014 eV (0.6% of their mean size) from canonical CCSD(T) on average, and at most 0.04 eV (3%), and bound every complex a little too weakly.", "charges_and_bond_orders": "Charges, Wiberg's bond orders (both in intrinsic atomic orbitals) and frontier levels are ωB97M-V's in SMD. Atoms are numbered by their lines in that point's own structure, and angles are in degrees.", "free_energies": "A free energy adds to each method's energy the zero-point and thermal terms of a rigid rotor and harmonic oscillator, with Grimme's free-rotor entropy for soft modes, at 1 mol/L. Each state is the lowest arrangement that was found for it, with no symmetry number or entropy of conformers, so values are for one bond. Changes of conformer and of hydrogen bonds, the moves of protons away from an intermediate's centre or within the reactants' and products' complexes, and a metal's uptake of water are all taken to be fast.", "barriers_and_rates": "The barrier is the largest rise in free energy along the path, from the separate reactants, their complex, or any intermediate that is reached before that rise's top. B3LYP-D4, with estimated thermal terms, judges which minima off the path are so reached. But where such a minimum seemed deep enough to raise the barrier, and its way in lay within about 30 kJ/mol of that top, ωB97M-V at 25 °C settles it for all methods. Every method's barrier is along the path that is lowest by ωB97M-V, which needn't be its own lowest. Rates are Eyring's, with no tunnelling or recrossing. The continuum is that of pure water at 25 °C at every temperature, which is a rough stand-in for a hot or concentrated bath, and its own entropy is counted in the energy. Bringing molecules together costs a gas's entropy here, so a barrier from the separate reactants probably grows too fast with temperature, by roughly 15 kJ/mol in 100 K, and these rates give no reliable activation energy."}, "known_errors": "These calculations missed their check against measurements, in every method. On 31 measured rates of molecules in water, ωB97M-V's barriers are 13 kJ/mol (17%) off on average, which is over a hundredfold in rate. It orders 49 of 53 clearly different pairs of molecules' rates rightly, but its differences are about as far off as the measured ones are large. Against 19 etch rates of Si, Ge and their compounds, each taken as one site's barrier, it's 27 kJ/mol (30%) off, and orders only 16 of 21 clear pairs rightly, so it doesn't predict selectivities. Its 22 activation energies are 30 kJ/mol (51%) too low on average. No molecule tested an oxidation, fluoride's attack on Si, or any bond of Si or Ge but Si–O, and nothing tested HfO₂, ZrO₂, a low-k film or any III–V compound but AlN. For Si–O bonds, ωB97M-V's barriers are 13 kJ/mol (19%) too high on average for four methylsiloxanes with H₃O⁺ and OH⁻, but 30 (30%) too low against six etch rates of silica. In our own tests, three new searches in place of the one, with an earlier and less thorough way of following them up, moved 102 barriers by 4 kJ/mol (6%) on average, 13 of them by over 10, and by at most 26. Converging and vibrating the structures again in a triple-zeta basis on every atom moved 21 smaller cases' barriers by 1.2 kJ/mol (1.4%) on average, and by at most 4. The forces leave out the grid's response. Adding it, on a finer grid, moved 34 structures' free energies by 0.3 kJ/mol on average (0.4% of a typical barrier), and by at most 3.", "separate_reactants": {"about": "The zero of every level is the cluster alone at 1 mol/L, and the etchant together with its waters at 1 mol/L, each in the continuum. That leaves out the coming together of HF and HF from a dilute bath, whose free energy is +4 kJ/mol by ωB97M-V at 1 mol/L, from three waters round each.", "cluster": {"centre": "Si2", "centre's_charge": 1.59, "centre's_neighbours": [{"atoms": "Si2–O5", "group": "O(Si), which leaves", "length_ang": 1.673, "bond_order": 0.7, "charge": -1.01, "hydrogen_bonds_accepted": 0}, {"atoms": "Si2–C1", "group": "CH₃", "length_ang": 1.865, "bond_order": 0.82, "charge": -0.92, "angle_from_the_leaving_atom": 108}, {"atoms": "Si2–C3", "group": "CH₃", "length_ang": 1.862, "bond_order": 0.84, "charge": -0.91, "angle_from_the_leaving_atom": 107}, {"atoms": "Si2–C4", "group": "CH₃", "length_ang": 1.865, "bond_order": 0.82, "charge": -0.92, "angle_from_the_leaving_atom": 108}], "highest_filled_eV": -10.222, "lowest_empty_eV": 1.002}, "etchant_with_its_waters": {"molecules": "2 HF + 3 H₂O", "highest_filled_eV": -11.835}}, "mechanism": "direct: no adduct of the new group was found to lie on the path", "lowest_path_found": [{"point": "the reactants' complex", "molecules": "Si₂C₃H₁₂O + 2 HF + 3 H₂O", "free_energy_at_25_C_kJ_per_mol": {"ωB97M-V": 27.8, "PBE0-D3(BJ)": 24.2, "r²SCAN-D4": 23.5, "LC-ωPBE-D3(BJ)": 26.4, "ωB97M-V in C-PCM": 34.2}, "energy_without_thermal_terms_by_ωB97M-V_kJ_per_mol": -27.0, "centre": "Si2", "centre's_charge": 1.57, "centre's_neighbours": [{"atoms": "Si2–O5", "group": "O(Si), which leaves", "length_ang": 1.694, "bond_order": 0.67, "charge": -0.99, "hydrogen_bonds_accepted": 1}, {"atoms": "Si2–C1", "group": "CH₃", "length_ang": 1.864, "bond_order": 0.84, "charge": -0.91, "angle_from_the_leaving_atom": 108}, {"atoms": "Si2–C3", "group": "CH₃", "length_ang": 1.861, "bond_order": 0.84, "charge": -0.91, "angle_from_the_leaving_atom": 107}, {"atoms": "Si2–C4", "group": "CH₃", "length_ang": 1.859, "bond_order": 0.84, "charge": -0.9, "angle_from_the_leaving_atom": 107}]}, {"point": "saddle 1", "what": "Between the two ends of its descents, Si2–F8 forms, Si2–O5 breaks, H24 moves from F7 to O5, H25 moves from F8 to O10, H27 moves from O9 to O11, H28 moves from O10 to O9 and H31 moves from O11 to F7.", "unstable_mode_per_cm": "162i", "that_mode_mostly_changes": ["O5–H24", "F7–H24", "Si2–O5", "Si2–F8"], "free_energy_at_25_C_kJ_per_mol": {"ωB97M-V": 88.3, "PBE0-D3(BJ)": 93.6, "r²SCAN-D4": 84.5, "LC-ωPBE-D3(BJ)": 91.9, "ωB97M-V in C-PCM": 100.8}, "energy_without_thermal_terms_by_ωB97M-V_kJ_per_mol": 29.3, "centre": "Si2", "centre's_charge": 1.54, "centre's_neighbours": [{"atoms": "Si2–O5", "group": "OH(Si), which leaves", "length_ang": 1.982, "bond_order": 0.36, "charge": -0.93, "hydrogen_bonds_accepted": 0}, {"atoms": "Si2–C1", "group": "CH₃", "length_ang": 1.878, "bond_order": 0.84, "charge": -0.88, "angle_from_the_leaving_atom": 91}, {"atoms": "Si2–C3", "group": "CH₃", "length_ang": 1.881, "bond_order": 0.84, "charge": -0.88, "angle_from_the_leaving_atom": 88}, {"atoms": "Si2–C4", "group": "CH₃", "length_ang": 1.877, "bond_order": 0.84, "charge": -0.89, "angle_from_the_leaving_atom": 91}, {"atoms": "Si2–F8", "group": "F", "length_ang": 1.9, "bond_order": 0.35, "charge": -0.61, "hydrogen_bonds_accepted": 1, "angle_from_the_leaving_atom": 178}], "other_changing_bonds": [{"atoms": "O5–H24", "length_ang": 1.213, "bond_order": 0.41}, {"atoms": "F7–H24", "length_ang": 1.135, "bond_order": 0.41}, {"atoms": "F7–H31", "length_ang": 1.67, "bond_order": 0.1}, {"atoms": "F8–H25", "length_ang": 1.419, "bond_order": 0.2}, {"atoms": "O9–H28", "length_ang": 1.392, "bond_order": 0.27}, {"atoms": "O10–H25", "length_ang": 1.037, "bond_order": 0.62}, {"atoms": "O10–H28", "length_ang": 1.08, "bond_order": 0.56}]}, {"point": "the products' complex", "molecules": "SiC₃H₉F + SiH₄O + HF + 3 H₂O", "free_energy_at_25_C_kJ_per_mol": {"ωB97M-V": 16.5, "PBE0-D3(BJ)": 17.9, "r²SCAN-D4": 16.1, "LC-ωPBE-D3(BJ)": 21.0, "ωB97M-V in C-PCM": 20.3}, "energy_without_thermal_terms_by_ωB97M-V_kJ_per_mol": -39.6, "centre": "Si2", "centre's_charge": 1.65, "centre's_neighbours": [{"atoms": "Si2–O5", "group": "OH(Si), which leaves", "length_ang": 4.454, "bond_order": 0, "charge": -0.9, "hydrogen_bonds_accepted": 1}, {"atoms": "Si2–C1", "group": "CH₃", "length_ang": 1.854, "bond_order": 0.84, "charge": -0.92}, {"atoms": "Si2–C3", "group": "CH₃", "length_ang": 1.855, "bond_order": 0.84, "charge": -0.92}, {"atoms": "Si2–C4", "group": "CH₃", "length_ang": 1.855, "bond_order": 0.85, "charge": -0.92}, {"atoms": "Si2–F8", "group": "F", "length_ang": 1.668, "bond_order": 0.58, "charge": -0.58, "hydrogen_bonds_accepted": 1}]}], "barrier": {"at_25_C_kJ_per_mol": {"ωB97M-V": 88.3, "PBE0-D3(BJ)": 93.6, "r²SCAN-D4": 84.5, "LC-ωPBE-D3(BJ)": 91.9, "ωB97M-V in C-PCM": 100.8}, "range_over_the_methods_kJ_per_mol": 16.3, "that_range_as_percent_of_ωB97M-V's_barrier": 18, "by_ωB97M-V_it_runs": "from the separate reactants to saddle 1", "its_parts_by_ωB97M-V_kJ_per_mol": {"energy_in_a_vacuum": 57.9, "the_continuum": -28.5, "zero_point_energy": 3.1, "thermal_enthalpy": -1.0, "minus_T_times_entropy": 56.9}, "the_same_rise_by_the_structures'_B3LYP-D4_kJ_per_mol": 101.8}, "rates": [{"celsius": 25, "barrier_by_ωB97M-V_kJ_per_mol": 88.3, "log10_of_the_rate_per_second_with_1_mol_per_L_of_etchant_with_its_parts_together": {"ωB97M-V": -2.7, "PBE0-D3(BJ)": -3.6, "r²SCAN-D4": -2.0, "LC-ωPBE-D3(BJ)": -3.3, "ωB97M-V in C-PCM": -4.9}}, {"celsius": 80, "barrier_by_ωB97M-V_kJ_per_mol": 99.1, "log10_of_the_rate_per_second_with_1_mol_per_L_of_etchant_with_its_parts_together": {"ωB97M-V": -1.8, "PBE0-D3(BJ)": -2.6, "r²SCAN-D4": -1.2, "LC-ωPBE-D3(BJ)": -2.3, "ωB97M-V in C-PCM": -3.6}}], "net_reaction": {"about": "That bond's reaction with the neutral reagent, between separate molecules in the continuum with no explicit water, each at 1 mol/L but for water, which is pure. Against eight measured equilibria, ωB97M-V's net reactions are 28 kJ/mol (109%) too favourable for the four in which HF replaces a borate's OH, and 6 (47%) off on average for the rest. Against the NBS tables (Wagman et al., J. Phys. Chem. Ref. Data 11, Suppl. 2, 1982), ωB97M-V in SMD hydrates a lone HF 14 kJ/mol (43%) too weakly, and a water 4 kJ/mol (16%) too strongly, which by itself makes the side with HF too high.", "smiles": "C[Si](C)(C)O[SiH3] + F >> C[Si](C)(C)F + O[SiH3]", "free_energy_at_25_C_kJ_per_mol": {"ωB97M-V": -36.6, "PBE0-D3(BJ)": -34.0, "r²SCAN-D4": -38.8, "LC-ωPBE-D3(BJ)": -33.3, "CCSD(T)": -33.9, "ωB97M-V in C-PCM": -33.4}, "energy_without_thermal_terms_by_ωB97M-V_kJ_per_mol": -31.1}, "starts_in_the_search": 9622, "series": ["Si–OSiH₃, with OH or CH₃ on the centre, in which what changes is the number of CH₃ groups on the centre", "Si–OSiH₃, with F or CH₃ on the centre, in which what changes is the number of CH₃ groups on the centre", "Si–OSiH₃, with OSiH₃ or CH₃ on the centre, in which what changes is the number of CH₃ groups on the centre", "Si(CH₃)₂R–OSiH₃, in which what changes is the group R on the centre", "Si(CH₃)₃–OSiH₃ with each etchant"], "structures_ang": {"the separate cluster": ["C 0.764 1.252 1.228", "Si 0.421 -0.185 0.090", "C 1.201 -1.754 0.718", "C 0.972 0.202 -1.650", "O -1.230 -0.450 0.065", "Si -2.669 0.259 -0.264", "H 1.847 1.455 1.278", "H 0.409 1.042 2.251", "H 0.264 2.168 0.873", "H 2.298 -1.651 0.758", "H 0.963 -2.605 0.058", "H 0.844 -1.995 1.733", "H 0.472 1.108 -2.032", "H 0.740 -0.631 -2.334", "H 2.061 0.376 -1.682", "H -2.909 1.408 0.646", "H -3.740 -0.747 -0.069", "H -2.708 0.747 -1.667"], "the reactants' complex": ["C -2.435 2.115 -0.764", "Si -1.200 0.754 -0.456", "C -1.732 -0.846 -1.242", "C -0.843 0.541 1.356", "O 0.262 1.202 -1.184", "Si 0.755 2.368 -2.250", "F 1.525 -2.735 -0.771", "F 1.166 -2.254 3.191", "O 2.746 -0.255 2.158", "O 2.287 -0.520 -0.460", "O -0.070 -3.114 1.303", "H -3.402 1.852 -0.304", "H -2.607 2.269 -1.842", "H -2.100 3.070 -0.326", "H -2.657 -1.217 -0.770", "H -1.926 -0.713 -2.319", "H -0.955 -1.618 -1.124", "H -0.077 -0.234 1.516", "H -1.756 0.233 1.893", "H -0.482 1.481 1.803", "H 2.195 2.145 -2.510", "H 0.552 3.717 -1.669", "H -0.007 2.266 -3.518", "H 0.493 -3.001 0.494", "H 1.872 -1.717 -0.637", "H 2.421 0.596 2.492", "H 2.183 -0.930 2.594", "H 2.452 -0.382 0.518", "H 1.572 0.111 -0.713", "H 0.629 -2.612 2.396", "H -0.860 -2.572 1.144"], "saddle 1": ["C -1.753 -0.098 0.126", "Si -0.169 0.625 0.832", "C 1.446 0.622 -0.130", "C -0.225 1.375 2.552", "O 0.343 -1.141 1.570", "Si 1.169 -1.564 2.936", "F 0.246 -2.766 -0.123", "F -0.647 2.290 0.051", "O 0.236 0.466 -3.426", "O -1.010 2.325 -2.378", "O -0.383 -1.981 -2.584", "H -1.995 -1.089 0.533", "H -2.593 0.582 0.342", "H -1.680 -0.185 -0.969", "H 2.293 0.544 0.571", "H 1.494 -0.260 -0.788", "H 1.588 1.521 -0.746", "H -0.891 0.791 3.208", "H 0.775 1.382 3.017", "H -0.590 2.412 2.532", "H 0.315 -1.430 4.141", "H 1.590 -2.981 2.796", "H 2.375 -0.717 3.117", "H 0.290 -1.985 0.699", "H -0.873 2.319 -1.350", "H 1.184 0.600 -3.267", "H 0.026 -0.445 -3.064", "H -0.478 1.492 -2.814", "H -1.960 2.203 -2.553", "H 0.013 -2.647 -3.166", "H -0.135 -2.257 -1.666"], "the products' complex": ["C 0.217 1.460 -1.062", "Si 1.833 1.049 -0.251", "C 2.159 -0.776 -0.166", "C 3.262 2.010 -0.942", "O -1.608 -1.778 -0.330", "Si -1.001 -2.478 -1.700", "F -2.492 1.841 1.635", "F 1.677 1.551 1.331", "O -0.629 0.833 2.733", "O -0.693 -1.776 2.222", "O -3.294 0.267 -0.429", "H 0.009 2.541 -1.007", "H -0.612 0.917 -0.585", "H 0.246 1.170 -2.126", "H 1.342 -1.298 0.355", "H 2.238 -1.190 -1.184", "H 3.102 -0.988 0.363", "H 4.189 1.802 -0.384", "H 3.427 1.727 -1.995", "H 3.067 3.094 -0.907", "H -0.297 -1.488 -2.552", "H -0.051 -3.520 -1.250", "H -2.086 -3.103 -2.501", "H -1.667 1.401 2.111", "H -3.053 0.859 0.319", "H 0.203 1.143 2.324", "H -0.653 -0.156 2.569", "H -1.343 -2.249 2.764", "H -1.031 -1.839 1.294", "H -4.207 -0.006 -0.254", "H -2.256 -1.017 -0.395"]}, "run_times": ["search by a learned potential (OrbMol-v2) plus a model of solvation (31 atoms): 1,178 s on 32 vCPUs (AMD EPYC).", "convergence of saddles, with the descents to their ends, by B3LYP-D4 in C-PCM water, in PySCF, 4 runs (31 atoms): 805 to 1,701 s each on 8 vCPUs (AMD EPYC, Intel Xeon).", "relaxation of the lowest candidates by B3LYP-D4 in C-PCM water, in PySCF, 2 runs (31 atoms): 515 to 610 s each on 8 vCPUs (AMD EPYC).", "vibrations by B3LYP-D4 in C-PCM water, in PySCF, 3 runs (31 atoms): 616 to 729 s each on 32 vCPUs (AMD EPYC, Intel Xeon).", "search by a learned potential (OrbMol-v2) plus a model of solvation, 3 runs (13 to 18 atoms): 19 to 223 s each on 16 vCPUs (AMD EPYC, Intel Xeon).", "relaxation of the lowest candidates by B3LYP-D4 in C-PCM water, in PySCF, 5 runs (2 to 18 atoms): 12 to 288 s each on 4 vCPUs (AMD EPYC).", "vibrations by B3LYP-D4 in C-PCM water, in PySCF (18 atoms): 165 s on 16 vCPUs (AMD EPYC).", "vibrations by B3LYP-D4 in C-PCM water, in PySCF, 4 runs (2 to 14 atoms): 7 to 202 s each on 4 vCPUs (AMD EPYC).", "search by a learned potential (OrbMol-v2) plus a model of solvation, 2 runs (2 to 6 atoms): 11 to 18 s each on 4 vCPUs (AMD EPYC).", "def2-TZVPD single points in PySCF, in four functionals in SMD water, and in ωB97M-V also in C-PCM and a vacuum, 8 runs (2 to 31 atoms): 11 to 1,092 s each on 4 vCPUs (AMD EPYC, Intel Xeon)."]}